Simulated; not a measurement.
{"formula": "TaAuAl", "space_group": "P4/nmm", "property": "optical response and colour of a metal", "method": {"name": "r²SCAN", "program": "dft", "known_error": "In our tests on 21 metals, its reflectance near 633 nm missed the measured one by 4 percentage points in the median, but by 19 to 28 in copper, TiN and AuAl₂, and in an earlier test by 38 in VN."}, "notes": ["The spectrum is that of independent particles, without local fields or spin–orbit coupling. The free electrons' damping isn't calculated, but taken as 0.1 eV. The transitions between bands are smeared by 0.1 eV, and their lifetimes, which would smooth peaks and dips, are left out.", "A reflectance is a flat surface's at normal incidence, and the colour is that of its mirror reflection in daylight. They and ε are means over polarisations. The film is free-standing and has that mean ε, and the sunlight is AM1.5G. The sphere is far smaller than the wavelength, and a value for a range is a mean over photon energy.", "r²SCAN puts the filled d bands of Au too high, so any transitions from them begin too low, in a true metal by some tenths of an eV.", "The lowest plasmon is taken as the first energy at which ε₁ rises through zero with an ε₂ under 2, or under 5 if that zero is sharp. The strongest peak of energy loss can lie far higher. Over 8 eV ε₁ often grazes zero, so the plasmon can be many eV wide, and another zero could have counted. Its energy hasn't been tested against measurement."], "structure": {"origin_choice": 2, "cell": {"a": 3.416, "c": 8.777}, "sites": [["Ta", "2c", 0.25, 0.25, 0.0715], ["Au", "2c", 0.25, 0.25, 0.396], ["Al", "2c", 0.25, 0.25, 0.7427]], "relaxed_in": "r²SCAN", "starting_structure": "a calculated one from the Alexandria database"}, "values": {"unscreened_plasma_energy_of_free_electrons_eV": 4.69, "least_unscreened_plasma_energy_over_polarisations_eV": 2.97, "polarisation_of_plasmon_and_onset": "across c", "lowest_plasmon_eV": 17.3, "interband_onset_eV": null, "reflectance_percent": {"450 nm": 48, "550 nm": 57, "633 nm": 56, "650 nm": 56}, "permittivity_at_633_nm": {"ε1": 2.3, "ε2": 24}, "interband_ε2": {"0.5 eV": 32, "0.75 eV": 22, "1 eV": 26, "1.25 eV": 25, "1.5 eV": 29, "2 eV": 24, "3 eV": 13, "5 eV": 15}, "colour_CIELAB": {"L*": 80, "a*": -6, "b*": 7, "C*": 9}, "sunlight_absorbed_by_an_opaque_piece_percent": 43, "daylight_through_a_10_nm_film_percent": 19, "width_of_hyperbolic_range_eV": 0.0, "absorption_of_a_small_sphere_in_water_um2_per_um3": {"400 to 700 nm": 14, "700 to 1350 nm": 4.5}, "mean_interband_ε2_from_800_to_2500_nm": 26}, "ground_state": {"method": "r²SCAN", "program": "dft", "energy_above_hull_meV_per_atom": 86, "magnetic_order": "none"}, "notes_on_the_results": {"notes": ["The free electrons' plasma energy is 4.69 eV (5.3 across c and 3.0 along c). The plasmon is given for light polarised across c, where the crystal conducts best. That polarisation's ε₁ first rises through zero at 1.22 eV, but with an ε₂ of 28 that is too damped to count as a plasmon. The lowest zero that is sharp, or has little loss, is the plasmon at 17.30 eV.", "Up to 8 eV, the mean ε₂ of the transitions between bands has local peaks of 29 at 1.4 eV and 15 at 4.9 eV. For light polarised across c, the ε₂ of the transitions between bands is already over 1 at 0.3 eV, the lowest energy that is looked at, so no onset is given. A clear window, in which it stays under 1 just above the plasmon, is looked for only where the plasmon lies under 5 eV.", "At 633 nm, by axis, ε is −0.29 + 24i across c and 7.6 + 24i along c. Depending on the polarisation, it reflects 57% across c and 53% along c, a contrast of 4 points.", "The absorption of a small sphere of it in water has no strong, clear peak between 0.5 and 5 eV, but rises to 36 μm² per μm³ by 5 eV. The sphere's plasmon needs ε₁ near −3.5 and a small ε₂.", "From 2.53 eV to 3.24 eV, ε₁ is negative for one polarisation and positive for another, and that is the widest of several such stretches. But to count as hyperbolic it has to be larger in size than ε₂ in both, and no such range is 0.05 eV wide. Within that stretch it comes nearest at 2.74 eV, where ε is −4.0 + 13i across c and 3.4 + 11i along c."]}, "run_times": {"this_property": ["r²SCAN single point with independent-particle optics (6 atoms, 588 k-points, 147-point k-mesh for the optics, 77 bands, k·p interpolation between the k-points): 34 s on 4 vCPUs (AMD EPYC)."]}}